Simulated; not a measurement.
{"formula": "NaPaSe2", "space_group": "R-3m", "property": "plasma frequency and Fermi velocity", "method": {"name": "r²SCAN+rVV10", "program": "The DFT code and BoltzTraP2 26.3.1", "known_error": "In our tests on 28 metals, its plasma frequencies missed the measured ones by 13% in the median and were mostly too high, most of all in the magnets Fe and FeSn, at 1.7 and 2.6 times the measured."}, "notes": ["BoltzTraP2 interpolated the bands from 783 irreducible k-points. The sums over the Fermi surface are at 300 K, without spin–orbit coupling, averaged over magnetic domains. The plasma frequency is Drude's, unscreened. All electrons are taken to have one mean free path λ, which isn't calculated. Correlations that make electrons heavier are left out.", "In reality an actinide's 5f bands are much changed by spin–orbit coupling and by correlation, which are left out, so these figures are only a rough guide wherever those bands reach the Fermi level.", "These are the figures of the magnetic order that is given, and can change much with that order.", "The remaining notes are on the crystal's structure and ground state.", "Few compounds of Pa have been made, so a missing competing phase is likelier than usual.", "A partly filled 5f shell has several states in r²SCAN, and a calculation can end in one that is up to 0.1 eV per atom above the lowest, with another gap and another ranking of the magnetic orders.", "r²SCAN puts the filled 5f levels of protactinium too high and the empty ones too low, which can close a gap.", "r²SCAN+rVV10 can give a metal moments that are too large, or that the real one lacks, and can choose the wrong order."], "caution": "Some of these results are doubtful; see the notes after them.", "structure": {"cell": {"a": 4.049, "c": 21.441}, "sites": [["Na", "3a", 0, 0, 0], ["Pa", "3b", 0, 0, 0.5], ["Se", "6c", 0, 0, 0.2483]], "relaxed_in": "r²SCAN+rVV10", "starting_structure": "a calculated one from the Open Quantum Materials Database"}, "values": {"plasma_frequency_eV": 1.16, "rms_fermi_velocity_1e5_m_per_s": 1.83, "resistivity_times_mean_free_path_1e-16_ohm_m2": 68.4, "lowest_plasma_frequency_eV": 0.16, "highest_plasma_frequency_eV": 1.42, "resistivity_times_mean_free_path_along_best_axis_1e-16_ohm_m2": 46.0, "resistivity_times_mean_free_path_along_worst_axis_1e-16_ohm_m2": null}, "ground_state": {"method": "r²SCAN+rVV10", "program": "dft", "energy_above_hull_meV_per_atom": 32, "magnetic_order": "antiferromagnetic"}, "notes_on_the_results": {"notes": ["The plasma frequency is 1.42 eV in the ab plane and 0.16 along c, with a root mean square of 1.16. On their own k-mesh, these sums have 0.39 states per eV and atom at the Fermi level.", "The resistivity times λ is 46.0 × 10⁻¹⁶ Ω m² in the ab plane and 3000 along c, with a harmonic mean of 68.4. A product of over 999 isn't given as a value, since it is only rough, and the k-mesh's noise can make it far too low.", "A plasma frequency under 0.2 eV may be mostly the k-mesh's noise.", "The remaining notes are on the crystal's structure and ground state.", "The ground state's moments on protactinium are the spins alone, without the orbital moments that spin–orbit coupling brings. The real moments on protactinium, and their order, may be quite different, or they may vanish.", "A distortion to a lower symmetry strains the crystal by up to 1.3%, which is averaged out in the structure that is given.", "Spin–orbit coupling takes the ground state's density of states at the Fermi level from 0.41 to 0.58 per eV per atom. So large a change may come from a sharp peak, and is then unreliable."]}, "run_times": {"this_property": ["r²SCAN+rVV10 single point with band energies, 5 runs (8 atoms, 432 k-points, spin-polarised): from 16 s (bands at 107 k-points) to 42 s (bands at 783 k-points) on 16 vCPUs (Intel Xeon), summing to 2.5 min.", "BoltzTraP2, band interpolation and Boltzmann transport, 3 runs (8 atoms, 8 bands): from 4 s (107 irreducible k-points) to 8 s (783 irreducible k-points) on 4 vCPUs (Intel Xeon), summing to 17 s.", "Together these used 41 vCPU-minutes."]}}